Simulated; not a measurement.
{"title": "HF splitting its H–F bond over AlF and N, with H₂O as the proton's relay, on AlN(10-10), with one F on each top Al and one H on each top N", "sort": "a cation's further halogenation", "process": "chemical etching, by neutral molecules or atoms in a vacuum, with no ions, light or solvent", "equation": "*AlF + *N + HF(g) + H₂O(g) → *AlF–F + *N–H + H₂O(g), where F121 is shared with Al90", "notation": "A star marks an atom that is bound to the rest of the solid, a dot a dangling bond, and (g) one molecule or atom in the gas. A cation is written with every halogen that touches it, shared ones included, and without its other anions, so that isn't its valence.", "surface": "AlN(10-10), with one F on each top Al and one H on each top N.", "molecules": ["HF, hydrogen fluoride", "H₂O, water"], "series": [{"series": "A molecule parts over two of the surface's atoms (the etchant: HF; the surface: AlN(10-10), with one F on each top Al and one H on each top N; the site: 1; the cation's halogens: F; the atoms to which its halves are drawn: Al and N)", "what_changes": "the proton's relay", "here": "H₂O"}, {"series": "A molecule parts over two of the surface's atoms (the etchant: HF; the proton's relay: H₂O; the cation's halogens: F; the atoms to which its halves are drawn: a cation and N)", "what_changes": "the surface and its site", "here": "AlN(10-10), with one F on each top Al and one H on each top N; site 1, Al and N"}], "method": {"slab": "The slab was cut from the bulk crystal, with 4 bilayers and the same ending on its back. That and the lowest 2 bilayers are held. The best arrangements from annealing with the learned potential PET-MAD-S were at most 0.01 eV lower in DFT. For this record DFT relaxed all but the 60 held atoms of the slab's 120 (Al₄₈N₄₈H₁₂F₁₂), in a periodic cell of 10.56 by 9.95 Å at 118° (0.93 nm²) that is 27.5 Å high. The cell's sides and the held atoms' places were set beforehand, with our DFT code, another plane-wave PAW code.", "dft": "Plane-wave PAW DFT in VASP 6.6.1, with a cutoff of 500 eV, the Γ point alone, Gaussian smearing of 0.01 eV and a dipole correction. Each gas is one molecule in a box, at the same cutoff. The PAW datasets are VASP's Al, F_GW_new, H_GW, N_GW_new and O_GW_new, whose projectors are applied in real space on slabs. Structures were converged on r²SCAN+rVV10's own forces, to 0.03 eV/Å unless a doubt says otherwise, by our optimiser, in which a learned potential only chooses the next point. Each energy is then a single point from a fresh start, with its total moment held at a whole number. Where a closed shell on a slab had orbitals that polarise easily, or a narrow gap, a start with opposed moments was tried too, and a triplet if that won, if the gap was narrow or, in r²SCAN+rVV10, if one atom had filled and empty levels close together. A molecule with a small gap was tried at other total moments. Other methods began from r²SCAN+rVV10's moments, and on a slab kept an open shell's total. The lowest state is given, and that search can miss a lower one. The values in HSE06-D3(BJ), rev-vdW-DF2 and RPBE are such single points on r²SCAN+rVV10's structures, and not those methods' own minima or saddles. RPBE has no dispersion term, so can put a state that dispersion binds, as it does a large adsorbed molecule, far too high. Short launches in RPBE start each run, seed its spins, and print the charges of r²SCAN+rVV10's orbitals, which they then hold still. Their energies and forces, of which VASP can warn, aren't used. HSE06's exact exchange is on VASP's coarser grid (PRECFOCK = Fast), which by an estimate puts about 1% of such cases off by 0.02 to 0.05 eV, or over 10% of a small value.", "search": "Paths were searched with the potential PET-MAD (PET-MAD-S 1.6, learned from r²SCAN without spin), with D3(BJ) added. From 2 choices of reacting atoms it relaxed 179 poses with the bonds half made, tried to climb from 26 of them to saddles, and drove the bonds from 16 other starts, and found 26 paths, repeats included. 2 of the lowest paths were then tried in DFT. The record gives one that runs downhill from the gas if there is one, and otherwise the lowest, preferring those without side reactions. Each saddle has a negative curvature in DFT, and was followed down on both sides. A lower path, or another reaction altogether, may exist. Any barrier between the gas and the path's start wasn't searched for in DFT. Beside those counts, a second search from 38 new starts, with another learned potential, offered DFT one further path. The path that is given came from it. The lowest product was also sought by a second search, from new starts.", "zero_point_terms": "They are harmonic, from the vibrations of 14 atoms at and around the reacting bonds, with all the others held. DFT's are from central differences of 0.03 Å, which soften the turning of an X–H, so that a free H₂'s or HF's reads up to about 200i cm⁻¹. "}, "known_errors": ["This sort of step hasn't been checked against measurements. Where 17 saddles from the same search were set against experiments, mostly for small molecules on silicon and metals, r²SCAN+rVV10's energy from the gas was off by 0.38 eV on average (70% of their mean size), and too low in 16. These checks, and any counts of repeated searches, are from calculations in our DFT code, another code. The quickest 26 of 28 steps that were searched afresh in both codes had the same sort of outcome, though in one a search found only a part of the path. Their r²SCAN+rVV10 barriers and other energies differed by a mean 0.018 eV (under 2%), and by at most 0.05 eV but for two reaction energies (0.13 and 0.28 eV), whose searches probably found different products. The other 2 weren't compared.", "In a random 44 steps with a whole barrier, a harder search from another seed moved that by a mean 0.04 eV (3%), and lowered no highest saddle by over 0.05 eV, but in two it found only a barrier 0.3 or 0.5 eV (5 or 48%) higher. Of eight with a partial or stray path, it lowered one by 1.05 eV (75% of those barriers' mean). Of 11 with no barrier, it gave a saddle in one. ", "Energies are electronic ones, extrapolated to no smearing, with no zero-point, thermal or entropy terms and no spin–orbit coupling. They hold for this slab and coverage, and the slab's size wasn't varied for this case."], "reacting_bonds": {"mechanism_searched": "The molecule's F goes to Al. Its H goes to N. The proton goes by way of H₂O, which takes it and gives up one of its own.", "site_and_mechanism": "over two bonded atoms", "bonds_to_form": ["Al85–F121", "O123–H122", "N79–H124"], "bonds_to_break": ["F121–H122", "O123–H124"], "bonds_free_to_break_or_stay": ["Al85–N79"]}, "outcome": "Two saddles were found on the path. The step's largest rise is from the path's start to the products apart.", "values": [{"quantity": "barrier", "definition": "The energy of saddle 2 less that of the path's start. It's the path's largest rise from a minimum to a later saddle.", "eV": {"r²SCAN+rVV10": 2.21, "HSE06-D3(BJ)": 2.45, "rev-vdW-DF2": 2.3, "RPBE": 2.99}, "agreement": "The slab's 3 methods with dispersion span 0.24 eV, or 11% of r²SCAN+rVV10's value.", "zero_point_term_to_add_eV": {"r²SCAN+rVV10": -0.06}}, {"quantity": "saddle's energy from the gas", "definition": "The energy of saddle 2 less that of the reactants apart. It's negative where the saddle lies below the gas's level.", "eV": {"r²SCAN+rVV10": 0.95, "HSE06-D3(BJ)": 1.32, "rev-vdW-DF2": 1.19, "RPBE": 2.47}, "agreement": "The slab's 3 methods with dispersion agree on the sign, and span 0.37 eV, or 39% of r²SCAN+rVV10's value. RPBE, without dispersion, has the same sign as r²SCAN+rVV10.", "zero_point_term_to_add_eV": {"r²SCAN+rVV10": 0.12}}, {"quantity": "reverse barrier", "definition": "The energy of saddle 2 less that of the path's end. It's the largest such rise on the way back from the path's end.", "eV": {"r²SCAN+rVV10": 0.31, "HSE06-D3(BJ)": 0.32, "rev-vdW-DF2": 0.26, "RPBE": 0.44}, "agreement": "The slab's 3 methods with dispersion span 0.06 eV, or 19% of r²SCAN+rVV10's value.", "zero_point_term_to_add_eV": {"r²SCAN+rVV10": -0.07}}, {"quantity": "largest rise", "definition": "Each method's own largest rise from one state to a later one, between the reactants and the products, among the states that it calculated. In r²SCAN+rVV10 it's from the path's start to the products apart. In r²SCAN+rVV10 its surface after the step lies 1.40 eV above the lowest product found, so a better way to the gas may need up to that much less.", "eV": {"r²SCAN+rVV10": 2.63, "HSE06-D3(BJ)": 2.75, "rev-vdW-DF2": 2.64, "RPBE": 2.99}, "agreement": "The slab's 3 methods with dispersion span 0.12 eV, or 5% of r²SCAN+rVV10's value.", "zero_point_term_to_add_eV": {"r²SCAN+rVV10": -0.09}}, {"quantity": "adsorption energy", "definition": "The energy of the path's start less that of the reactants apart. It's negative where the gas binds, before it reacts. Only places near the reacting sites were searched.", "eV": {"r²SCAN+rVV10": -1.27, "HSE06-D3(BJ)": -1.12, "rev-vdW-DF2": -1.11, "RPBE": -0.52}, "agreement": "The slab's 3 methods with dispersion agree on the sign, and span 0.16 eV, or 13% of r²SCAN+rVV10's value. RPBE, without dispersion, has the same sign as r²SCAN+rVV10.", "zero_point_term_to_add_eV": {"r²SCAN+rVV10": 0.18}}, {"quantity": "reaction energy", "definition": "The energy of the products apart less that of the reactants apart. It's negative where the step releases energy. The surface after was relaxed from this path's end, and may not be in its lowest form.", "eV": {"r²SCAN+rVV10": 1.37, "HSE06-D3(BJ)": 1.62, "rev-vdW-DF2": 1.53, "RPBE": 2.15}, "agreement": "The slab's 3 methods with dispersion agree on the sign, and span 0.25 eV, or 18% of r²SCAN+rVV10's value. RPBE, without dispersion, has the same sign as r²SCAN+rVV10.", "zero_point_term_to_add_eV": {"r²SCAN+rVV10": 0.08}}, {"quantity": "reaction energy to the lowest product found", "definition": "The same equation's energy, to the lowest product of a separate search over sites and conformers, which a learned potential proposed and DFT relaxed. No path to that product was calculated. This case's series take this value. Its route or site: over two bonded atoms. In it N81 is bonded to H124, Al63, Al75 and Al87; Al85 is bonded to F97, F121, N91 and N79; F121 is bonded to Al85 and Al90; H124 is bonded to N81.", "eV": {"r²SCAN+rVV10": -0.03, "HSE06-D3(BJ)": 0.22, "rev-vdW-DF2": 0.17, "RPBE": 0.7}, "agreement": "The slab's 3 methods with dispersion lie on both sides of zero, and span 0.25 eV."}, {"quantity": "reaction energy before anything leaves", "definition": "The energy of the path's end less that of the reactants apart.", "eV": {"r²SCAN+rVV10": 0.64, "HSE06-D3(BJ)": 1.0, "rev-vdW-DF2": 0.93, "RPBE": 2.02}, "agreement": "The slab's 3 methods with dispersion agree on the sign, and span 0.36 eV, or 56% of r²SCAN+rVV10's value. RPBE, without dispersion, has the same sign as r²SCAN+rVV10.", "zero_point_term_to_add_eV": {"r²SCAN+rVV10": 0.19}}, {"quantity": "desorption energy of what leaves", "definition": "The energy of the products apart less that of the path's end. It includes the surface's relaxation afterwards, and no barrier to it was searched for. In r²SCAN+rVV10 its surface after the step lies 1.40 eV above the lowest product found, so a better way to the gas may need up to that much less.", "eV": {"r²SCAN+rVV10": 0.73, "HSE06-D3(BJ)": 0.62, "rev-vdW-DF2": 0.6, "RPBE": 0.13}, "agreement": "The slab's 3 methods with dispersion agree on the sign, and span 0.13 eV, or 18% of r²SCAN+rVV10's value. RPBE, without dispersion, has the same sign as r²SCAN+rVV10.", "zero_point_term_to_add_eV": {"r²SCAN+rVV10": -0.11}}], "rate_constants": {"about": "log₁₀ of rates in s⁻¹ over one saddle at one site, by harmonic transition-state theory. Each takes its method's energies, and r²SCAN+rVV10's quantum vibrations of the atoms that the zero-point terms cover, with those under 50 cm⁻¹ raised to that. The spread is that of the methods with dispersion. It isn't the whole error, since tunnelling, other paths, anharmonic motion and the other atoms' entropy are left out. None is given where a barrier is too low for the theory, or from a molecule that the method binds by under 3kT. They haven't been checked against measurements, and aren't rates of growth or etching.", "tables": [{"of": "From the path's start over saddle 2. The molecule can desorb instead, so this doesn't rank gases by how readily they react. The products lie above this saddle, so the whole step can be far slower.", "rates": [{"celsius": 25, "log10_per_second": {"r²SCAN+rVV10": -25.5, "HSE06-D3(BJ)": -29.5, "rev-vdW-DF2": -27.0, "RPBE": -38.7}, "spread_in_decades": 4.0}, {"celsius": 250, "log10_per_second": {"r²SCAN+rVV10": -10.1, "HSE06-D3(BJ)": -12.4, "rev-vdW-DF2": -11.0, "RPBE": -17.6}, "spread_in_decades": 2.3}, {"celsius": 600, "log10_per_second": {"r²SCAN+rVV10": -1.9, "HSE06-D3(BJ)": -3.3, "rev-vdW-DF2": -2.4, "RPBE": -6.4}, "spread_in_decades": 1.4}]}, {"of": "Backwards from the path's end over saddle 2. The molecule can desorb instead, so this doesn't rank gases by how readily they react.", "rates": [{"celsius": 25, "log10_per_second": {"r²SCAN+rVV10": 8.0, "HSE06-D3(BJ)": 7.7, "rev-vdW-DF2": 8.8, "RPBE": null}, "spread_in_decades": 1.1}, {"celsius": 250, "log10_per_second": {"r²SCAN+rVV10": 9.6, "HSE06-D3(BJ)": 9.4, "rev-vdW-DF2": 10.0, "RPBE": null}, "spread_in_decades": 0.6}, {"celsius": 600, "log10_per_second": {"r²SCAN+rVV10": 10.4, "HSE06-D3(BJ)": 10.3, "rev-vdW-DF2": 10.7, "RPBE": null}, "spread_in_decades": 0.4}]}]}, "states": {"about": "All of these are r²SCAN+rVV10's, unless a key names another method. An atom's number is its place in the cell, and a bonded neighbour is any atom within about 1.3 times the sum of the covalent radii, which at a saddle can be a mere contact. Energies count from the surface before the step, with any arriving gas far away. An imaginary wavenumber is from DFT's curvature along a direction that the optimiser's model gave, so its size is roughly a lower limit. Stiff vibrations are the harmonic ones above 1300 cm⁻¹, of the atoms around the reacting bonds alone. A slab's gap and edges are those of the whole thin slab at its k-points, surface states and underside included, so they aren't the material's own. Where a molecule has no bound empty level, its LUMO is a state of its box. The dipole is the whole cell's, and is positive where its positive end is on top. Bader's charges are from VASP's smooth valence density, in basins that critic2 found, and in tests lay up to 0.23 e from those of our DFT code (about 6% of Si's, and 10% of H's). ", "in_order": [{"state": "the surface before the step", "is": "a minimum", "lengths_Å": {"Al85–N79": 1.89}, "stiff_vibrations_per_cm": [3359], "bonded_neighbours_Å": {"N79": "Al73 1.88, Al61 1.88, Al85 1.89, Al90 1.89", "Al85": "F97 1.66, N79 1.89, N81 1.89, N91 1.89"}, "bader_charges_e": {"N79": -2.4, "Al85": 2.44}, "gap_eV": {"r²SCAN+rVV10": 5.27, "HSE06-D3(BJ)": 6.05}, "band_edges_from_the_vacuum_eV": {"r²SCAN+rVV10": {"highest_filled": -8.55, "lowest_empty": -3.28}, "HSE06-D3(BJ)": {"highest_filled": -9.18, "lowest_empty": -3.14}}, "dipole_e_Å": 0.0}, {"state": "the first arriving gas", "is": "a molecule of HF", "lengths_Å": {"F121–H122": 0.92}, "stiff_vibrations_per_cm": [4055], "bonded_neighbours_Å": {"F121": "H122 0.92", "H122": "F121 0.92"}, "bader_charges_e": {"F121": -0.77, "H122": 0.77}, "homo_lumo_gap_eV": {"r²SCAN+rVV10": 9.72, "HSE06-D3(BJ)": 10.73}}, {"state": "the second arriving gas", "is": "a molecule of H₂O", "lengths_Å": {"O123–H124": 0.96}, "stiff_vibrations_per_cm": [1629, 3778, 3882], "bonded_neighbours_Å": {"O123": "H124 0.96, H125 0.96", "H124": "O123 0.96"}, "bader_charges_e": {"O123": -1.25, "H124": 0.62}, "homo_lumo_gap_eV": {"r²SCAN+rVV10": 7.19, "HSE06-D3(BJ)": 7.95}}, {"state": "the path's start", "is": "a minimum", "energy_eV": -1.27, "lengths_Å": {"Al85–F121": 3.43, "O123–H122": 1.45, "N79–H124": 4.31, "F121–H122": 1.0, "O123–H124": 0.97, "Al85–N79": 1.88}, "stiff_vibrations_per_cm": [1663, 2630, 3300, 3684, 3737], "bonded_neighbours_Å": {"N79": "Al73 1.88, Al61 1.88, Al85 1.88, Al90 1.88", "Al85": "F97 1.68, N91 1.88, N81 1.88, N79 1.88", "F121": "H122 1.00", "H122": "F121 1.00", "O123": "H125 0.97, H124 0.97", "H124": "O123 0.97"}, "bader_charges_e": {"N79": -2.4, "Al85": 2.44, "F121": -0.81, "H122": 0.74, "O123": -1.26, "H124": 0.66, "sum over the atoms from the gas": 0.01}, "gap_eV": {"r²SCAN+rVV10": 5.27, "HSE06-D3(BJ)": 6.05}, "dipole_e_Å": 0.09}, {"state": "saddle 1", "is": "a saddle", "energy_eV": -0.88, "lengths_Å": {"Al85–F121": 2.06, "O123–H122": 1.01, "N79–H124": 4.43, "F121–H122": 1.58, "O123–H124": 0.97, "Al85–N79": 1.91}, "angles_deg": {"H122–F121–Al85": 103, "N79–Al85–F121": 80, "F121–H122–O123": 136, "H124–O123–H122": 108, "O123–H124–N79": 71, "Al85–N79–H124": 63}, "imaginary_wavenumber_per_cm": 257, "stiff_vibrations_per_cm": [1324, 1537, 1646, 2232, 3040, 3368, 3748], "bonded_neighbours_Å": {"N79": "Al73 1.86, Al61 1.88, Al90 1.90, Al85 1.91", "Al85": "F97 1.73, F121 2.06, N79 1.91, N91 1.91, N81 1.97", "F121": "Al90 1.97, Al85 2.06", "H122": "O123 1.01", "O123": "H124 0.97, H122 1.01, H125 1.07", "H124": "O123 0.97"}, "bader_charges_e": {"N79": -2.39, "Al85": 2.46, "F121": -0.88, "H122": 0.72, "O123": -1.29, "H124": 0.7}, "gap_eV": {"r²SCAN+rVV10": 5.12, "HSE06-D3(BJ)": 5.84}, "dipole_e_Å": 0.85, "other_bonds_since_the_reactants": "Al90–F121 formed"}, {"state": "intermediate 1", "is": "a minimum", "energy_eV": -1.06, "lengths_Å": {"Al85–F121": 1.93, "O123–H122": 1.05, "N79–H124": 4.56, "F121–H122": 2.17, "O123–H124": 0.97, "Al85–N79": 1.91}, "other_bonds_since_the_reactants": "Al90–F121 formed"}, {"state": "saddle 2", "is": "a saddle", "energy_eV": 0.95, "lengths_Å": {"Al85–F121": 1.97, "O123–H122": 0.99, "N79–H124": 1.34, "F121–H122": 2.3, "O123–H124": 1.34, "Al85–N79": 1.98}, "angles_deg": {"H122–F121–Al85": 73, "N79–Al85–F121": 76, "F121–H122–O123": 89, "H124–O123–H122": 99, "O123–H124–N79": 180, "Al85–N79–H124": 76}, "imaginary_wavenumber_per_cm": 1230, "stiff_vibrations_per_cm": [1537, 1559, 1615, 3286, 3293, 3325], "bonded_neighbours_Å": {"N79": "H124 1.34, Al73 1.90, Al90 1.98, Al85 1.98, Al61 2.06", "Al85": "F97 1.71, F121 1.97, N91 1.87, N79 1.98, N81 1.99", "F121": "Al85 1.97, Al90 1.97", "H122": "O123 0.99", "O123": "H122 0.99, H125 0.99", "H124": "N79 1.34, Al73 2.01"}, "bader_charges_e": {"N79": -2.22, "Al85": 2.46, "F121": -0.89, "H122": 0.71, "O123": -1.3, "H124": 0.47}, "gap_eV": {"r²SCAN+rVV10": 5.23, "HSE06-D3(BJ)": 6.01}, "dipole_e_Å": 0.22, "other_bonds_since_the_reactants": "Al73–H124 and Al90–F121 formed"}, {"state": "the path's end", "is": "a minimum", "energy_eV": 0.64, "lengths_Å": {"Al85–F121": 1.93, "O123–H122": 0.97, "N79–H124": 1.04, "F121–H122": 2.49, "O123–H124": 2.26, "Al85–N79": 2.08}, "stiff_vibrations_per_cm": [1669, 3019, 3308, 3636, 3694], "bonded_neighbours_Å": {"N79": "H124 1.04, Al73 1.95, Al61 1.99, Al90 2.08, Al85 2.08", "Al85": "F97 1.69, F121 1.93, N91 1.87, N81 1.98, N79 2.08", "F121": "Al85 1.93, Al90 1.93", "H122": "O123 0.97", "O123": "H122 0.97, H125 0.97", "H124": "N79 1.04"}, "bader_charges_e": {"N79": -2.11, "Al85": 2.47, "F121": -0.89, "H122": 0.68, "O123": -1.32, "H124": 0.42}, "gap_eV": {"r²SCAN+rVV10": 5.26, "HSE06-D3(BJ)": 6.03}, "dipole_e_Å": 0.05, "other_bonds_since_the_reactants": "Al90–F121 formed"}, {"state": "the surface after the step", "is": "a minimum", "lengths_Å": {"Al85–F121": 1.91, "N79–H124": 1.03, "Al85–N79": 2.1}, "stiff_vibrations_per_cm": [3222, 3309], "bonded_neighbours_Å": {"N79": "H124 1.03, Al73 1.94, Al61 1.95, Al90 2.09, Al85 2.10", "Al85": "F97 1.69, F121 1.91, N91 1.88, N81 1.97, N79 2.10", "F121": "Al85 1.91, Al90 1.92", "H124": "N79 1.03"}, "bader_charges_e": {"N79": -2.09, "Al85": 2.47, "F121": -0.88, "H124": 0.42}, "gap_eV": {"r²SCAN+rVV10": 5.25, "HSE06-D3(BJ)": 6.03}, "band_edges_from_the_vacuum_eV": {"r²SCAN+rVV10": {"highest_filled": -8.69, "lowest_empty": -3.44}, "HSE06-D3(BJ)": {"highest_filled": -9.33, "lowest_empty": -3.3}}, "dipole_e_Å": -0.08, "other_bonds_since_the_reactants": "Al90–F121 formed"}, {"state": "the leaving gas", "is": "a molecule of H₂O", "lengths_Å": {"O123–H122": 0.96}, "stiff_vibrations_per_cm": [1635, 3783, 3886], "bonded_neighbours_Å": {"H122": "O123 0.96", "O123": "H122 0.96, H125 0.96"}, "bader_charges_e": {"H122": 0.62, "O123": -1.24}, "homo_lumo_gap_eV": {"r²SCAN+rVV10": 7.19, "HSE06-D3(BJ)": 7.95}}]}, "structures": {"about": "Positions in Å of the reacting groups and the atoms that hold them, with the vacuum along +z. The minima and saddles are r²SCAN+rVV10's. The slab is periodic in its plane, so two bonded atoms may be printed a cell apart.", "the path's start": "Al61 -3.52 6.58 13.83; Al73 -2.35 4.41 15.62; N79 -3.24 6.06 15.61; N81 -0.50 7.52 15.61; Al85 -2.14 7.30 16.51; Al90 -4.88 5.84 16.51; N91 -3.02 8.96 16.47; F97 -1.84 6.75 18.08; F121 -4.45 8.34 18.83; H122 -4.09 7.69 19.50; O123 -3.51 6.61 20.28; H124 -2.65 6.57 19.85; H125 -3.99 5.86 19.90", "saddle 1": "Al61 -3.51 6.57 13.85; Al73 -2.34 4.39 15.59; N79 -3.22 6.03 15.64; N81 -0.54 7.53 15.64; Al85 -2.21 7.28 16.66; Al90 -4.82 5.91 16.66; N91 -3.01 9.00 16.46; F97 -1.44 6.68 18.09; F121 -3.80 7.01 17.93; H122 -3.13 6.35 19.21; O123 -3.34 5.57 19.82; H124 -2.53 5.04 19.90; H125 -4.05 5.10 19.17", "saddle 2": "Al61 -3.49 6.54 13.90; Al73 -2.28 4.27 15.59; N79 -3.17 5.94 15.85; N81 -0.57 7.56 15.65; Al85 -2.23 7.43 16.74; Al90 -4.94 5.98 16.74; N91 -3.04 9.09 16.42; F97 -1.34 7.07 18.16; F121 -3.82 7.16 17.86; H122 -2.18 5.77 18.68; O123 -2.67 4.99 18.31; H124 -2.92 5.47 17.08; H125 -3.59 5.02 18.68", "the path's end": "Al61 -3.50 6.56 13.87; Al73 -2.26 4.23 15.55; N79 -3.17 5.94 15.73; N81 -0.56 7.56 15.65; Al85 -2.18 7.44 16.77; Al90 -4.96 5.95 16.77; N91 -3.04 9.07 16.45; F97 -1.28 7.01 18.14; F121 -3.74 7.00 17.82; H122 -2.10 5.55 19.01; O123 -2.52 4.73 18.72; H124 -2.99 5.61 16.70; H125 -3.45 4.83 19.00"}, "run_times": ["search for the step's paths with the learned potential PET-MAD and D3(BJ) (125 atoms): 4,007 s on 16 vCPUs (AMD EPYC).", "starts for a second search with the learned potential PET-MAD and D3(BJ) (125 atoms): 257 s on 8 vCPUs (AMD EPYC).", "searches for saddles and their ends with a learned potential, and not DFT (125 atoms): 117 s on one shared H100.", "single points on a second search's paths with the learned potential PET-MAD and D3(BJ) (125 atoms): 78 s on 4 vCPUs (AMD EPYC).", "r²SCAN+rVV10 relaxation in VASP, with the learned potential PET-MAD choosing the steps, 8 runs (120 to 125 atoms): 208 to 907 s each on 32 vCPUs (AMD EPYC, Intel Xeon).", "r²SCAN+rVV10 single point in VASP, after a rough start in RPBE, 13 runs (120 to 125 atoms): 172 to 286 s each on 32 vCPUs (AMD EPYC, Intel Xeon).", "r²SCAN+rVV10 relaxation of a molecule in VASP, with the learned potential PET-MAD choosing the steps, 3 runs (2 to 3 atoms): 68 to 112 s each on 8 vCPUs (AMD EPYC).", "r²SCAN+rVV10 single point of a molecule in VASP, after a rough start in RPBE, 3 runs (2 to 3 atoms): 91 to 94 s each on 8 vCPUs (AMD EPYC).", "r²SCAN+rVV10 search for saddles and their ends in VASP, with the learned potential PET-MAD choosing the steps (125 atoms): 5,245 s on 32 vCPUs (AMD EPYC).", "search for the lowest product with the learned potential PET-MAD and D3(BJ), 2 runs (122 to 125 atoms): 361 to 422 s each on 16 vCPUs (AMD EPYC).", "first guesses at the step's saddles with the learned potential PET-MAD and D3(BJ) (122 atoms): 235 s on 16 vCPUs (Intel Xeon).", "relaxations with a learned potential, and not DFT (122 atoms): 54 s on one shared H100.", "checks of the proposed structures with the learned potential PET-MAD and D3(BJ) (122 atoms): 14 s on 8 vCPUs (Intel Xeon).", "rev-vdW-DF2 single point in VASP, after a rough start in RPBE, 7 runs (120 to 125 atoms): 140 to 254 s each on 16 vCPUs (AMD EPYC, Intel Xeon).", "RPBE single point in VASP, after a rough start in RPBE, 7 runs (120 to 125 atoms): 108 to 398 s each on 16 vCPUs (AMD EPYC).", "HSE06-D3(BJ) single point in VASP, after a rough start in RPBE, 7 runs (120 to 125 atoms): 224 to 374 s each on 32 vCPUs (AMD EPYC, Intel Xeon).", "rev-vdW-DF2 single point of a molecule in VASP, after a rough start in RPBE, 3 runs (2 to 3 atoms): 34 to 38 s each on 8 vCPUs (AMD EPYC, Intel Xeon).", "RPBE single point of a molecule in VASP, after a rough start in RPBE, 3 runs (2 to 3 atoms): 19 to 21 s each on 8 vCPUs (AMD EPYC, Intel Xeon).", "HSE06-D3(BJ) single point of a molecule in VASP, after a rough start in RPBE, 3 runs (2 to 3 atoms): 25 to 30 s each on 8 vCPUs (AMD EPYC, Intel Xeon).", "r²SCAN+rVV10 force constants by finite differences in VASP, 6 runs (120 to 125 atoms): 3,173 to 5,925 s each on 32 vCPUs (AMD EPYC).", "r²SCAN+rVV10 force constants by finite differences in VASP, 3 runs (2 to 3 atoms): 263 to 479 s each on 8 vCPUs (AMD EPYC, Intel Xeon)."]}